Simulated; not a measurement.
{"material": "amorphous Ge₂₈Sn₆Te₄₅Se₂₁", "nominal_atomic_percent": {"Ge": 28.0, "Se": 21.0, "Sn": 6.0, "Te": 45.0}, "how_its_cells_were_made": "A learned potential (a NEP) cooled 6 melts of about 100 atoms (starting temperature 1200 K) at 0.7 K/ps, under 0.3 GPa, and another, PET-MAD, annealed them. VASP, in r²SCAN+rVV10 without spin, then relaxed each glass's atoms and volume at 0 K. The melts were cooled under a load, which was chosen to bring six trial glasses near their measured densities. So fast a quench leaves more disorder than a real glass has, and the composition may really crystallise or unmix.", "cell": "Number 2 of 6. One cell's values scatter about the glass's.", "atoms_in_the_cell": {"Ge": 28, "Se": 21, "Sn": 6, "Te": 45}, "structure": {"method": "A learned potential's quench, last relaxed in r²SCAN+rVV10 by our DFT code.", "cubic_cell_side_angstrom": 14.82, "positions_angstrom": {"Ge": [[5.85, 2.53, 11.58], [11.21, 13.76, 12.66], [11.0, 0.56, 1.34], [3.73, 7.6, 5.92], [0.54, 5.24, 13.8], [14.62, 14.79, 14.23], [4.05, 14.03, 6.72], [0.3, 12.36, 11.27], [11.69, 8.92, 0.62], [3.15, 1.43, 4.21], [2.76, 7.42, 2.42], [12.28, 12.31, 9.38], [7.14, 9.18, 7.0], [7.41, 14.14, 10.96], [9.25, 9.2, 1.41], [5.89, 8.18, 0.07], [4.15, 5.64, 12.79], [0.4, 0.95, 6.93], [6.77, 5.15, 7.39], [12.04, 7.16, 12.5], [2.38, 0.57, 0.87], [13.45, 5.81, 2.09], [8.49, 2.39, 3.41], [12.39, 5.53, 7.23], [11.89, 2.94, 6.09], [13.58, 14.03, 6.1], [5.01, 2.35, 5.6], [7.69, 0.32, 14.57]], "Se": [[6.13, 0.35, 6.27], [14.51, 4.05, 0.86], [5.52, 0.62, 10.15], [6.14, 7.25, 5.87], [3.74, 13.49, 0.63], [2.76, 5.21, 14.67], [14.09, 2.49, 8.41], [0.05, 12.46, 13.64], [0.21, 4.27, 11.69], [1.63, 1.36, 13.54], [7.55, 9.94, 14.59], [12.2, 7.27, 10.13], [3.48, 2.32, 2.02], [11.78, 12.74, 7.13], [13.35, 4.98, 4.3], [0.24, 14.78, 1.74], [3.84, 3.8, 11.29], [5.63, 1.66, 13.81], [10.29, 3.74, 4.3], [10.82, 9.07, 13.14], [6.57, 12.74, 12.65]], "Sn": [[0.34, 6.88, 5.08], [11.11, 8.17, 4.55], [0.19, 6.64, 10.43], [6.13, 11.23, 2.02], [4.19, 14.12, 12.74], [1.73, 10.64, 8.03]], "Te": [[6.39, 11.25, 5.58], [12.09, 0.72, 4.62], [11.37, 4.71, 9.76], [5.81, 7.95, 2.64], [9.77, 13.18, 0.2], [13.85, 10.35, 10.21], [3.63, 9.24, 14.13], [11.01, 4.85, 12.89], [6.33, 3.82, 3.88], [3.09, 5.51, 4.47], [6.23, 9.33, 9.38], [9.99, 11.52, 10.39], [12.06, 11.49, 3.85], [3.49, 7.95, 11.69], [9.08, 2.51, 0.77], [6.78, 6.52, 9.79], [8.76, 14.63, 3.74], [13.09, 8.18, 6.77], [9.71, 8.75, 7.14], [2.41, 0.32, 8.42], [4.66, 11.74, 7.81], [9.69, 6.04, 5.94], [11.12, 5.97, 0.93], [8.45, 6.83, 2.24], [2.53, 7.74, 8.24], [14.65, 12.22, 4.53], [6.4, 14.37, 2.15], [12.24, 11.83, 1.09], [9.39, 0.79, 11.85], [14.77, 8.09, 2.39], [10.77, 1.98, 8.43], [4.42, 3.76, 7.68], [3.11, 13.64, 4.35], [2.77, 9.45, 4.36], [12.42, 1.23, 13.73], [0.3, 4.82, 7.8], [14.47, 7.7, 13.47], [0.79, 2.29, 4.76], [13.7, 14.35, 10.25], [8.33, 13.01, 8.81], [8.02, 2.3, 8.38], [7.98, 3.9, 10.69], [8.68, 10.89, 3.38], [2.7, 11.64, 10.68], [6.52, 5.86, 13.84]]}}, "density": {"method": "The volume that VASP's r²SCAN+rVV10 gave after the learned potential's quench.", "known_error": "It was about 4% under the measured density in 32 chalcogenide glasses and films.", "g_per_cm3": 5.18}, "thermal_conductivity": {"method": "Calculated by the harmonic theory of Allen and Feldman, in r²SCAN+rVV10 without spin, by our plane-wave PAW DFT code. That relaxed the cell's atoms again at its volume, to 0.003 eV/Å, and found its force constants by perturbation theory, at 300 eV and Γ. They were interpolated to 4×4×4 wavevectors. The long-ranged forces of the Born charges are left out in this cell, and the levels there are smeared by 0.05 eV. A mode's diffusivity sums its couplings to the others by the heat flux, and we gave that sum's delta function a Gaussian's standard deviation of 0.32 meV, which is four spacings of the lower half of the modes. The modes have Bose–Einstein statistics, and the structure is frozen at every temperature. Anharmonicity, the long free paths of sound waves, any electrons' heat and a film's interfaces are left out.", "known_error": "It usually reads low, and it failed its check on changes. For about 35 chalcogenide glasses and films at room temperature, it gave a median of about 0.75 of the measured value, and 0.6 to 1.15 for eight in ten. Most bulk selenides read about 0.7, as did Ge₂Sb₂Te₅, the best-measured film, while one laboratory's films and two Te-rich glasses mostly read high. It followed the changes among bulk Ge–Ga–Se glasses, but among like tellurides it did worse than assuming none. Other temperatures are unchecked, and many such glasses soften or crystallise below 600 K.", "at_300_k_w_per_m_k": 0.135, "along_x_y_and_z_at_300_k_w_per_m_k": [0.152, 0.109, 0.143], "by_temperature_w_per_m_k": {"100 K": 0.126, "150 K": 0.131, "200 K": 0.133, "250 K": 0.134, "300 K": 0.135, "400 K": 0.135, "500 K": 0.135, "600 K": 0.136}, "notes_on_the_results": {"cautions": ["Its response to a field was very uneven, or off by over 10% by the program's estimate, so it was run again without the field."]}}, "run_times": ["r²SCAN+rVV10 relaxation, perturbation theory with a field and Allen–Feldman sums in our DFT code (100 atoms): 2,971 s on 16 vCPUs (AMD EPYC).", "r²SCAN+rVV10 relaxation, perturbation theory and Allen–Feldman sums in our DFT code (100 atoms): 2,753 s on 16 vCPUs (AMD EPYC)."]}